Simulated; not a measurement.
{"formula": "Ca5MgTe6", "space_group": "C2/m", "property": "point defect", "of": {"defect": "Mn on Mg's site"}, "method": {"name": "r²SCAN+rVV10 supercell at one k-point, searched from several starting structures in PBEsol, corrected for its size, and set against HSE06's band edges", "program": "VASP 6.6.1, with our DFT code for the band edges and the permittivity, and pydefect 0.10.1 for the correction", "known_error": "Twenty-nine levels of Ti to Cu, nearly all in tetrahedral semiconductors, were 0.2 eV from measured ones on average, but both in gaps of over 3.5 eV were 0.8 too high; formation energies were 0.5 eV off for Schottky and Frenkel pairs, nearly all in halides, and a like calculation of neutral oxygen vacancies was 0.8 eV off."}, "notes": ["Charges from +3 to −3 were calculated, in a supercell of 48 atoms whose images lie 11.8 Å apart. There, at one mean-value k-point, away from Γ, VASP relaxed 41 defect structures with PBEsol, and then, with r²SCAN+rVV10, the best at each charge that the defect held. A relaxation stops, often at its first step in the second functional, once it is predicted to gain under 4 meV more in the first or 8 meV in the second, and that gain is counted. One that runs out of steps may have up to 50 meV left. The size correction (after Kumagai and Oba) uses a static permittivity of 13.2 to 13.5 by axis.", "Where Mn has a partly filled d or f shell, its levels are less sure, since r²SCAN misplaces such a shell.", "The remaining notes are on the crystal's structure and ground state.", "The gap in r²SCAN+rVV10 is typically 20 to 30% too narrow, by our tests.", "With spin–orbit coupling a gap in r²SCAN+rVV10 is usually too narrow, so it needn't be nearer the real one than the gap without."], "caution": "Some of these results are doubtful; see the notes after them.", "structure": {"cell": {"a": 7.693, "b": 13.328, "c": 7.691, "beta": 109.49}, "sites": [["Ca", "2a", 0, 0, 0], ["Ca", "4g", 0, 0.3307, 0], ["Ca", "4h", 0, 0.166, 0.5], ["Mg", "2d", 0, 0.5, 0.5], ["Te", "4i", 0.2592, 0, 0.7438], ["Te", "8j", 0.2425, 0.3384, 0.7435]], "relaxed_in": "r²SCAN+rVV10", "starting_structure": "a calculated one from the Alexandria database"}, "values": {"host_band_gap_eV": 2.37, "stable_charges": [0], "transition_levels": [], "formation_energy_with_fermi_level_at_valence_band_top_eV": {"+2": 0.69, "+1": 0.27, "0": 0.2, "-1": 2.75, "-2": 5.87}, "formation_energy_with_fermi_level_in_mid_gap_eV": 0.2, "growth_for_these_energies": {"favours_the_defect": "most", "chemical_potentials_from_elements_at_0_K_eV": {"Mn": 0.0, "Mg": -0.92}, "in_equilibrium_with": ["the phases into which the crystal would decompose, in its place", "solid MgTe from the Materials Project", "solid MnTe from our own calculations"]}, "unpaired_electrons": {"0": 5}}, "ground_state": {"method": "r²SCAN+rVV10", "program": "our DFT code", "energy_above_hull_meV_per_atom": 21, "magnetic_order": "none"}, "notes_on_the_results": {"notes": ["Aligned by the mean electrostatic potential, HSE06's valence-band top lies 0.24 eV below r²SCAN+rVV10's, and its conduction-band bottom 0.17 eV above r²SCAN+rVV10's, whose gap is 1.96 eV with the supercell's settings. These values leave out spin–orbit coupling, which narrows the ground state's gap by 0.27 eV. Unless it is said below, a deep level stays put while those edges move, so its depth changes by that edge's shift.", "The defect is neutral at every Fermi level, with no level in the gap. No positive state was found to be stable in the gap (though the crossing (+1/0) lies only 0.07 eV inside the valence band). No negative state was found to be stable in the gap (though the crossing (0/−1) lies only 0.17 eV inside the conduction band).", "At a charge of 0, with five unpaired electrons and 97% of the atoms' spin on one Mn, it has 6 Te at 3.03 Å, where Mg had 6 Te at 3.05 Å.", "These energies put the crystal 21 meV per atom above its competing phases of other formulas, which is within the functional's error, so it is taken as level with them, which narrows the chemical potentials' range or fixes them.", "With the Fermi level at the valence-band top, the formation energy is 3.82 eV at a charge of +3 and 9.06 eV at −3. By these runs those charges are never stable, and in a larger cell the defect may not keep them.", "Elemental Mn is taken as antiferromagnetic, body-centred cubic δ-Mn. That came out below α-Mn, the real form at room temperature, in the collinear magnetic orders that we calculated.", "At a charge of +2 and −2, where it isn't stable, the last carriers may be the band's own, which only so small a cell holds near the defect. Only the nearest neighbours are listed, so longer bonds may be left out."]}, "run_times": {"this_property": ["Our DFT code, r²SCAN single point, 2 runs (12 atoms): 12 s (3×3×3 k-mesh) and 20 s (5×5×5 k-mesh) on 4 vCPUs (AMD EPYC).", "Our DFT code, r²SCAN single point with band energies (12 atoms, 3×3×3 k-mesh, bands at 73 k-points): 13 s on 16 vCPUs (AMD EPYC).", "Our DFT code, r²SCAN single point with band energies, 2 runs (12 atoms, 3×3×3 k-mesh): 17 s (bands at 23 k-points) and 18 s (bands at 32 k-points) on 4 vCPUs (AMD EPYC).", "Our DFT code, HSE06 single point with band energies, 2 runs (12 atoms, 3×3×3 k-mesh): 82 s (bands at 1 k-point) and 2.7 min (bands at 3 k-points) on 16 vCPUs (AMD EPYC).", "Our DFT code, r²SCAN single point with band energies (12 atoms, 4×4×4 k-mesh, bands at 4 k-points): 11 s on 4 vCPUs (AMD EPYC).", "Our DFT code, r²SCAN DFPT Γ-point phonons, permittivity and Born charges with their ground state (12 atoms, 36 k-points, further k-points of its own for the field's response): 73 s on 16 vCPUs (AMD EPYC).", "pydefect, finite-size charge corrections, 43 runs: 2 to 3 s each on 4 vCPUs, summing to 94 s.", "Its runs, timed or not, include those on the perfect crystal, and any on an element, but not those behind its hull of competing phases."]}}